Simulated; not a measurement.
{"formula": "Ca2SnGe", "space_group": "P2_1/m", "property": "relaxed structure and formation energy", "method": {"name": "r²SCAN", "program": "dft", "known_error": "On alloys and other crystals with few anions or none in our tests, it missed measured formation enthalpies by 0.05 eV per atom and volumes by 1.5% on average. Its competing phases and elements may have used any of our builds. Put on one zero, their energies agreed within 0.13 meV per atom in nine of ten, but about one magnetic run in fifty ended in another state."}, "notes": ["A learned potential took the relaxation's first steps, and DFT finished it. No distortion of lower symmetry was looked for, except any that an order of spins or orbitals brings, so the crystal may be unstable against one.", "The values with spin–orbit coupling rest on a further run, with no atom moved. All the others leave it out.", "The hull is built from a list of measured and predicted phases of these elements, in the same method. Most of those were relaxed by a learned potential and then loosely by DFT, which in a few left the potential's cell as it was.", "The states at the Fermi level are averaged over about 0.1 eV.", "A label such as Ca1 counts that element's sites, in the structure's order.", "The formation energy is relative to fcc Ca, grey Sn and diamond Ge.", "Our list of phases has no other structure of this formula, so none was compared.", "r²SCAN puts grey tin, the reference for Sn, about 0.1 eV per atom too far below white tin, the metal (against the real difference in Mehl et al., arXiv:2010.07168). So a metal's formation energy can be about 0.1 eV too high for each Sn atom, as our fit to measured intermetallics also finds, with a wide scatter. That changes its energy above the hull only where elemental Sn is a competing phase."], "structure": {"cell": {"a": 6.09, "b": 4.169, "c": 8.99, "beta": 105.56}, "sites": [["Ca", "2e", 0.1911, 0.25, 0.4238], ["Ca", "2e", 0.7157, 0.25, 0.939], ["Sn", "2e", 0.6303, 0.25, 0.2899], ["Ge", "2e", 0.1293, 0.25, 0.7927]], "relaxed_in": "r²SCAN", "before_relaxation": {"source": "a calculated one from the Alexandria database", "space_group": "P2_1/m", "cell": {"a": 6.12, "b": 4.2, "c": 9.011, "beta": 105.78}, "sites": [["Ca", "2e", 0.1914, 0.25, 0.4239], ["Ca", "2e", 0.7165, 0.25, 0.9392], ["Sn", "2e", 0.6281, 0.25, 0.2898], ["Ge", "2e", 0.1276, 0.25, 0.7919]]}}, "values": {"formation_energy_eV_per_atom": -0.736, "energy_above_hull_meV_per_atom": 17, "cohesive_energy_eV_per_atom": 3.56, "band_gap_eV": 0.0, "states_at_fermi_level_per_eV_per_atom": 0.38, "unenhanced_sommerfeld_coefficient_mJ_per_K2_per_mol_of_atoms": 0.9, "density_g_per_cm3": 4.1, "volume_Å3_per_atom": 27.48, "magnetic_order": "none", "formation_energy_with_spin_orbit_eV_per_atom": -0.737, "band_gap_with_spin_orbit_eV": 0.0, "states_at_fermi_level_with_spin_orbit_per_eV_per_atom": 0.38, "dimensions_of_bonding": 3, "is_polar": false, "nearest_neighbours_Å": {"Sn–Ge": 2.76, "Ca–Ge": 3.14}, "neighbours": {"Ca1": "3 Ge (2 at 3.15 and 1 at 3.44 Å), 4 Sn (1 at 3.21, 2 at 3.26 and 1 at 3.30 Å) and 2 Ca at 3.65 Å", "Ca2": "4 Ge (3 at 3.14 and 1 at 3.46 Å), 3 Sn (2 at 3.27 and 1 at 3.33 Å) and 6 Ca (2 at 3.74, 2 at 3.94 and 2 at 4.04 Å)", "Sn": "2 Ge at 2.76 Å (98° apart) and 7 Ca at 3.21 to 3.33 Å", "Ge": "2 Sn at 2.76 Å (98° apart) and 7 Ca at 3.14 to 3.46 Å"}, "lowest_mixture_of_other_formulas": [{"formula": "CaGe", "space_group": "Cmcm", "share_of_atoms": 0.5, "formation_energy_eV_per_atom": -0.757, "structure_is_from": "the Materials Project"}, {"formula": "CaSn", "space_group": "Cmcm", "share_of_atoms": 0.5, "formation_energy_eV_per_atom": -0.75, "structure_is_from": "the Materials Project"}], "energy_above_that_mixture_meV_per_atom": 17}, "notes_on_the_results": {"notes": ["The relaxed crystal is itself among the listed phases, one from Alexandria.", "No moments survive from a start with parallel spins."]}, "run_times": {"relaxation_and_ground_state": ["The learned potential PET-MAD, first guess at the structure, which DFT may not use (8 atoms): 18 s on 4 vCPUs (AMD EPYC).", "r²SCAN single point, 3 runs (8 atoms): from 13 s (50 k-points, spin-polarised) to 21 s (144 k-points, spin-polarised, light settings) on 4 vCPUs (AMD EPYC), summing to 47 s.", "r²SCAN single point (8 atoms, 384 k-points): 10 s on 16 vCPUs (AMD EPYC).", "r²SCAN relaxation (8 atoms, 180 k-points, 5 steps): 13 s on 16 vCPUs (AMD EPYC).", "r²SCAN single point with band energies (8 atoms, 240 k-points, bands at 306 k-points): 13 s on 16 vCPUs (AMD EPYC).", "r²SCAN single point with density of states (8 atoms, 105 k-points, 840-point k-mesh for the density of states): 9 s on 16 vCPUs (AMD EPYC).", "r²SCAN+SOC single point with density of states (8 atoms, 105 k-points, 840-point k-mesh for the density of states): 28 s on 16 vCPUs (AMD EPYC).", "Together these used 24 vCPU-minutes."]}}